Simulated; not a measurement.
{"formula": "Mg2Ni3Al", "space_group": "P6_3/mmc", "property": "Bader charges", "method": {"name": "r²SCAN, with Bader's analysis of the density", "program": "our DFT code", "known_error": "In our tests on over 100 crystals, our DFT code's and VASP's mean charges of an element differed by 0.01 e in the median, and by about 0.3 e at most, in perchlorates, where our DFT code's match a calculation with all the electrons."}, "notes": ["A Bader charge is not an oxidation state: in a salt it's usually smaller, and in an alloy it also counts how the atoms share the space.", "Our own script averages the atoms' charges, and gives any maximum of the density on a bond between two like atoms of a non-metal or metalloid to those atoms.", "Electrons between the atoms, as in an electride, count as an atom's unless the density has a maximum there."], "structure": {"cell": {"a": 4.978, "c": 7.538}, "sites": [["Mg", "4f", "1/3", "2/3", 0.0662], ["Ni", "6h", 0.8274, 0.6548, 0.25], ["Al", "2a", 0, 0, 0]], "relaxed_in": "r²SCAN", "starting_structure": "a calculated one from the Open Quantum Materials Database"}, "values": {"mean_charges_e": {"Mg": 1.57, "Ni": -1.52, "Al": 1.4}, "mean_basin_volumes_Å3": {"Mg": 5.7, "Ni": 20.2, "Al": 8.9}}, "ground_state": {"method": "r²SCAN", "program": "our DFT code", "energy_above_hull_meV_per_atom": 0, "magnetic_order": "none"}, "run_times": {"this_property": ["Our DFT code, r²SCAN single point with Bader charges (12 atoms, 700 k-points): 39 s on 4 vCPUs (AMD EPYC)."]}}